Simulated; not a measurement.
{"formula": "CuAs2", "space_group": "P2_1/c", "property": "refractive index and optical absorption", "method": {"name": "r²SCAN by independent particles, moved to HSE06's gap, without excitons, local fields, phonons or spin–orbit coupling", "program": "dft", "known_error": "In our tests on 54 crystals with direct gaps over 1.2 eV, it missed the refractive index measured below the gap by 3% on average, while Abbe numbers were about a quarter too high, and absorption near the edge was often only half the measured."}, "notes": ["The onsets share the error of HSE06's gap. In our tests on 80 compounds of Cu or Ag, HSE06 missed the measured gap by 0.35 eV on average, and was usually too narrow.", "Coordinates of k are in the reciprocal axes of the conventional cell."], "values": {"refractive_index_at_long_wavelengths": 4.16, "electronic_permittivity": 17.3, "refractive_index_at_589_nm": 5.12, "refractive_index_at_589_nm_by_polarisation": {"at 42° from c": 4.69, "at 20° from a": 5.09, "along b": 5.55}, "birefringence_at_long_wavelengths": 0.443, "birefringence_at_589_nm": 0.862, "abbe_number": null, "onset_of_direct_absorption_at_1_per_μm_eV": 1.23, "onset_above_band_gap_eV": 0.15, "onset_of_direct_absorption_at_10_per_μm_eV": 1.56, "direct_absorption_at_589_nm_per_μm": 39, "efficiency_of_an_ideal_solar_cell_0.5_μm_thick_by_direct_absorption_percent": 28.0}, "structure": {"cell": {"a": 6.069, "b": 5.156, "c": 8.036, "beta": 112.06}, "sites": [["Cu", "4e", 0.1483, 0.0146, 0.431], ["As", "4e", 0.2237, 0.7162, 0.6983], ["As", "4e", 0.4013, 0.1325, 0.077]], "relaxed_in": "r²SCAN", "starting_structure": "a calculated one from the Alexandria database"}, "ground_state": {"method": "r²SCAN", "program": "dft", "energy_above_hull_meV_per_atom": 4, "magnetic_order": "none"}, "notes_on_the_results": {"notes": ["Every transition is moved up by 0.43 eV, which makes the least direct gap 1.21 eV, as in HSE06. The band gap in HSE06 is 1.08 eV, and without phonons nothing is absorbed between the two.", "The transition across r²SCAN's least direct gap, at a point near k = (0.02, 0, −0.24), is weak: its Kane energy 2|p|²/m is 0.85 eV, as a mean over polarisations. The first transition at that point whose mean Kane energy is 1 eV or more lies 1.01 eV higher.", "Some polarisation reaches 1 per μm at 1.21 eV, and at 1.49 eV all of them do, a spread of 0.28 eV. The first polarisation lies at 41° from a and the last at 22° from c, 87° apart.", "Up to 8 eV, the mean ε₂, smoothed, has a peak of 21 at 2.8 eV.", "Light of 589 nm lies above the direct gap, so the index there is the real part of a complex one, which we haven't tested and which can change fast with the wavelength. The mean index doesn't rise from 656 nm to 486, where it is 5.29 and 4.50, so it has no Abbe number.", "Sunlight (AM1.5G) offers 44.5 mA/cm² above the band gap of 1.08 eV, of which a film 500 nm thick on a mirror, with no reflection at its front, absorbs 38.7 by direct transitions. With only the radiative loss of a perfect absorber with that gap, a film's efficiency would be 28.0%.", "The remaining notes are on the crystal's structure and ground state.", "At its size, the gap in r²SCAN is typically 20 to 40% too narrow, by our tests, and can be under half the real one."]}, "run_times": {"this_property": ["HSE06 single point with band energies (12 atoms, 80 k-points, bands at 13 k-points): 58 s on 16 vCPUs (AMD EPYC).", "r²SCAN single point with independent-particle optics, 2 runs (12 atoms, 150 k-points): 41 s (1 k-point for the optics, 18 empty bands) and 43 min (46 empty bands) on 4 vCPUs (AMD EPYC).", "Together these used 3.2 vCPU-hours."]}}